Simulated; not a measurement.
{"material": "amorphous Sn₇₂Hf₂₈ oxide", "family": "amorphous oxide semiconductors", "design": {"base": "Sn", "second": "Hf", "second_percent": 28, "third": null, "third_percent": 0, "fourth": null, "fourth_percent": 0}, "nominal_atomic_percent": {"Hf": 9.33, "O": 66.67, "Sn": 24.0}, "method": "One cell of this glass, which learned potentials quenched from the melt and DFT then relaxed. One cell's values scatter about the glass's. Springs kept the hot anions from pairing. So fast a quench leaves more disorder than a real glass has, and the composition may really crystallise or unmix. VASP then calculated the cells in r²SCAN+rVV10 at one k-point, without spin. A cell counts as relaxed if no force is over 0.15 eV/Å. A learned potential proposes how the ions follow a strain or a field, and directions in which it slides are pinned. That can leave one cell's modulus a fifth too high. The moduli are Voigt's averages, an upper bound. Neighbours are counted within 1.32 times the cation's usual distance to its three nearest anions, and their means are over the cations. The mean bond length averages each kind of bond's median. The formation energy is from the elements' crystals and molecules, whose runs had their own cutoff and k-meshes, with no correction. The electrons' responses are plain r²SCAN's. ε∞ is from our DFT code, by perturbation theory on a 3×3×3 mesh, with the cells as VASP had relaxed them. The ions' part of κ is VASP's, with Born charges from a finite field at one k-point. The spectrum is VASP's, of independent electrons on a 3×3×3 mesh, with the empty bands raised by HSE06's shift. Tauc's line is fitted where α is 30,000 to 200,000 per cm, and no gap is given where it ends well below the cells' lowest transitions. The index is at 633 nm, from our DFT code's ε∞, with that spectrum's dispersion.", "check_against_measurements": {"summary": "Against measurements on dense films and bulk glasses of oxides and oxynitrides, this method's mean error, and its root-mean-square error in a change, were: density 1% low and 5% (45 cases); Young's modulus 18% low and 21% (29 cases); index 1% high and 3% (34 cases); dielectric constant κ 3% low and 37% (76 cases); Tauc gap 13% low and 23% (31 cases, and 1 with no value). Over amorphous materials of all sorts, they were 1% high and 2% for 50 bond lengths, and 1% high and 13% for 53 coordination numbers. No formation energy or thermal conductivity was compared. Those cases had ε∞ from VASP's finite field at one k-point, so the index and κ with our DFT code's ε∞ haven't been compared with measurements.", "properties": {"density": {"bar": "met", "least_change_taken_as_resolved": "12%"}, "Young's modulus": {"bar": "missed, with an error in a change of 21% (23% among films), against a bar of 11% and 64% for predicting no change", "least_change_taken_as_resolved": "26%"}, "refractive index": {"bar": "missed, with an error in a change of 4.1% among films, against a bar of 3.5% and 19% for predicting no change", "least_change_taken_as_resolved": "7%"}, "dielectric constant κ": {"bar": "missed, with an error in a change of 37% (45% among films), against a bar of 15% and 90% for predicting no change", "least_change_taken_as_resolved": "57%"}, "mean bond length": {"bar": "missed, with an error in a change of 2.7% among films, against a bar of 2% and 22% for predicting no change", "least_change_taken_as_resolved": "4%"}, "mean coordination number": {"bar": "missed, with an error in a change of 13% (15% among films), against a bar of 10% and 69% for predicting no change", "least_change_taken_as_resolved": "17%"}}}, "atoms_in_the_cell": {"Hf": 9, "O": 66, "Sn": 24}, "density_g_per_cm3": 7.108, "youngs_modulus_gpa": 115.6, "mean_coordination": 5.97, "mean_bond_length_angstrom": 2.079, "formation_energy_ev_per_atom": -2.214, "static_dielectric_constant": 16.255, "refractive_index": 2.087, "tauc_gap_ev": 3.028, "bulk_modulus_gpa": 108.26, "shear_modulus_gpa": 43.721, "electronic_dielectric_constant": 4.188, "hse06_gap_between_levels_at_gamma_ev": 2.753, "failures": [], "structure_from_the_learned_potential": {"cubic_cell_side_angstrom": 10.924, "positions_angstrom": {"Hf": [[7.658, 0.606, 3.953], [0.608, 9.988, 0.432], [10.542, 1.493, 2.145], [7.817, 9.769, 1.081], [5.895, 3.308, 2.829], [8.453, 6.153, 6.875], [9.188, 4.259, 4.315], [10.514, 1.2, 9.363], [7.299, 2.441, 7.07]], "O": [[0.999, 5.197, 7.699], [3.764, 10.718, 0.424], [4.17, 8.588, 6.042], [2.215, 1.801, 3.865], [7.389, 8.096, 2.4], [0.51, 1.06, 0.37], [4.384, 1.803, 2.296], [0.5, 1.01, 7.09], [8.988, 9.646, 4.235], [4.495, 4.159, 4.123], [2.617, 6.737, 9.493], [4.099, 6.74, 4.128], [6.455, 3.111, 8.949], [10.226, 8.896, 1.849], [8.219, 0.991, 5.94], [4.219, 5.918, 7.299], [9.956, 6.134, 1.36], [6.509, 5.125, 2.408], [8.221, 4.606, 0.186], [0.546, 4.812, 10.144], [4.876, 8.531, 8.471], [2.24, 3.395, 6.349], [0.027, 7.959, 10.463], [1.831, 5.769, 1.3], [9.575, 6.779, 8.498], [1.044, 8.035, 7.855], [9.407, 10.219, 10.633], [6.95, 6.158, 8.284], [5.355, 6.01, 10.196], [8.674, 1.983, 8.582], [7.506, 9.025, 8.614], [5.659, 3.855, 6.702], [10.296, 3.521, 2.461], [6.281, 0.357, 7.481], [7.052, 0.51, 10.71], [2.858, 9.825, 7.936], [7.849, 2.843, 3.63], [8.24, 4.058, 6.239], [3.67, 4.104, 9.423], [9.572, 2.373, 0.098], [0.935, 10.785, 2.346], [4.114, 7.002, 1.51], [1.279, 9.709, 5.353], [2.206, 6.883, 5.947], [5.86, 9.001, 0.334], [4.008, 4.295, 1.439], [6.269, 2.661, 0.917], [3.628, 0.58, 5.895], [1.047, 2.413, 9.239], [3.712, 9.691, 3.304], [10.805, 3.487, 5.235], [8.668, 6.116, 3.592], [6.724, 9.749, 5.125], [10.491, 0.95, 4.179], [0.736, 10.44, 9.364], [6.45, 10.701, 2.351], [5.867, 1.543, 4.317], [9.733, 9.982, 7.793], [8.839, 0.467, 2.148], [6.772, 6.441, 5.458], [2.043, 8.655, 0.922], [8.512, 8.07, 6.254], [10.065, 5.835, 5.679], [1.53, 5.105, 3.802], [1.117, 7.952, 3.507], [8.014, 7.717, 10.848]], "Sn": [[4.012, 8.965, 1.341], [2.806, 8.315, 4.608], [7.714, 7.978, 4.374], [5.373, 0.807, 0.87], [4.617, 10.275, 7.088], [7.67, 2.547, 10.421], [2.096, 3.663, 8.31], [3.948, 0.819, 3.972], [0.926, 9.993, 7.379], [0.609, 7.304, 1.655], [7.901, 6.247, 1.597], [7.898, 10.03, 6.819], [5.051, 5.484, 5.508], [3.236, 5.356, 2.906], [9.327, 8.628, 9.365], [10.898, 9.754, 3.747], [10.182, 4.302, 0.587], [1.025, 1.869, 5.392], [3.513, 5.653, 0.042], [6.28, 7.757, 9.634], [5.449, 4.792, 8.533], [1.058, 5.209, 5.685], [3.152, 7.684, 7.701], [0.582, 6.536, 9.132]]}}, "structure_relaxed_by_dft": {"cubic_cell_side_angstrom": 10.879, "positions_angstrom": {"Hf": [[7.662, 0.812, 3.837], [0.649, 9.981, 0.468], [0.041, 1.528, 2.383], [8.063, 9.772, 1.237], [5.739, 3.285, 2.697], [8.426, 6.175, 6.8], [9.16, 4.252, 4.287], [10.569, 1.253, 9.337], [7.265, 2.444, 7.045]], "O": [[1.03, 5.091, 7.691], [3.697, 10.601, 0.422], [4.068, 8.516, 5.951], [1.99, 1.834, 3.652], [7.267, 8.049, 2.409], [0.573, 1.103, 0.506], [4.293, 1.708, 2.103], [0.585, 1.066, 7.168], [8.691, 9.682, 4.064], [4.38, 4.071, 4.093], [2.635, 6.683, 9.472], [4.012, 6.676, 4.107], [6.538, 3.168, 8.914], [10.06, 8.903, 1.84], [8.156, 0.994, 5.854], [4.191, 5.879, 7.276], [9.858, 6.111, 1.477], [6.313, 5.13, 2.379], [8.133, 4.597, 0.288], [0.429, 4.833, 10.12], [4.932, 8.489, 8.368], [2.34, 3.338, 6.28], [0.032, 7.915, 10.448], [1.796, 5.699, 1.275], [9.586, 6.827, 8.384], [1.148, 8.043, 7.895], [9.493, 10.243, 10.575], [6.997, 6.188, 8.278], [5.363, 6.029, 10.175], [8.671, 1.88, 8.489], [7.507, 9.073, 8.582], [5.627, 3.826, 6.687], [10.271, 3.496, 2.494], [6.192, 0.496, 7.444], [7.167, 0.419, 10.682], [2.97, 9.9, 7.829], [7.764, 2.9, 3.557], [8.194, 4.08, 6.193], [3.746, 4.066, 9.378], [9.6, 2.46, 10.808], [1.005, 10.552, 2.456], [4.092, 6.891, 1.52], [1.171, 9.595, 5.365], [2.149, 6.818, 5.947], [5.804, 9.002, 0.373], [3.951, 4.18, 1.426], [6.229, 2.552, 0.844], [3.466, 0.563, 5.677], [1.228, 2.42, 9.34], [3.673, 9.585, 3.273], [10.763, 3.421, 5.264], [8.476, 6.037, 3.645], [6.453, 9.661, 5.378], [10.482, 0.83, 4.333], [0.861, 10.45, 9.38], [6.569, 10.7, 2.341], [5.755, 1.561, 4.161], [9.772, 9.959, 7.748], [9.038, 0.626, 2.175], [6.632, 6.468, 5.505], [2.017, 8.551, 0.943], [8.497, 8.105, 6.145], [10.041, 5.818, 5.623], [1.484, 5.027, 3.782], [0.954, 7.853, 3.504], [8.019, 7.776, 10.83]], "Sn": [[3.982, 8.847, 1.339], [2.665, 8.228, 4.575], [7.444, 8.003, 4.402], [5.411, 0.631, 0.779], [4.683, 10.238, 6.789], [7.681, 2.449, 10.364], [2.205, 3.59, 8.24], [3.803, 0.809, 3.768], [1.012, 9.985, 7.399], [0.563, 7.254, 1.612], [7.782, 6.204, 1.639], [7.89, 10.057, 6.825], [4.964, 5.403, 5.471], [3.174, 5.305, 2.871], [9.317, 8.632, 9.33], [10.695, 9.657, 3.797], [10.095, 4.295, 0.642], [1.092, 1.846, 5.432], [3.523, 5.572, 0.032], [6.281, 7.806, 9.629], [5.502, 4.833, 8.505], [1.045, 5.159, 5.672], [3.201, 7.677, 7.685], [0.603, 6.498, 9.081]]}}, "run_times": ["r²SCAN response to a field in our DFT code, 4 runs (99 to 102 atoms): 30 to 35 s each on one H100."]}